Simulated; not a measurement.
{"formula": "Ba2AgInTe5", "space_group": "Cmc2_1", "property": "effective masses", "method": {"name": "r²SCAN+rVV10 without spin–orbit coupling or phonons, as the bare bands' conductivity masses, averaged over each edge's carriers at 300 K", "program": "The DFT code and BoltzTraP2 26.3.1", "known_error": "In our tests against HSE06 with spin–orbit coupling, r²SCAN's mean masses were 8% off for the electrons of 12 semiconductors and 13% off for the holes of nine, which were mostly too light."}, "notes": ["A carrier's mass is the harmonic mean over directions.", "The distance to the next band is the least at one k-point, among the states within 0.1 eV of the edge.", "Spin–orbit coupling on its heavy atoms can change the masses markedly.", "Coordinates of k are in the reciprocal axes of the conventional cell.", "The remaining notes are on the crystal's structure and ground state.", "r²SCAN+rVV10 puts Cu's and Ag's filled d levels too high, so such a compound's gap is typically 0.6 to 1.1 eV too narrow, and can close."], "structure": {"cell": {"a": 4.811, "b": 21.367, "c": 13.002}, "sites": [["Ag", "4a", 0, 0.2466, 0], ["Ba", "4a", 0, 0.0649, 0.3713], ["Ba", "4a", 0, 0.1548, 0.7189], ["In", "4a", 0, 0.4268, 0.5366], ["Te", "4a", 0, 0.0189, 0.1144], ["Te", "4a", 0, 0.2983, 0.5732], ["Te", "4a", 0, 0.318, 0.8092], ["Te", "4a", 0, 0.375, 0.0335], ["Te", "4a", 0, 0.4435, 0.3255]], "relaxed_in": "r²SCAN+rVV10", "starting_structure": "a calculated one from the Alexandria database"}, "values": {"electron_mass_mₑ": 0.54, "electron_masses_by_direction_mₑ": {"along a": 0.27, "along c": 0.69, "along b": 2.1}, "electron_density_of_states_mass_mₑ": 1.3, "effective_density_of_conduction_states_at_300_K_per_cm3": 3.9e+19, "conduction_bottom_at": "near k = (0, 0.59, 0)", "distance_to_the_next_conduction_band_eV": 0.23, "hole_mass_mₑ": 0.89, "hole_masses_by_direction_mₑ": {"along a": 0.39, "along c": 1.4, "along b": 32}, "hole_density_of_states_mass_mₑ": 1.7, "effective_density_of_valence_states_at_300_K_per_cm3": 5.5e+19, "valence_top_at": "near k = (0, 0.59, 0)", "distance_to_the_next_valence_band_eV": 0.09}, "ground_state": {"method": "r²SCAN+rVV10", "program": "dft", "energy_above_hull_meV_per_atom": 81, "magnetic_order": "none"}, "run_times": {"this_property": ["r²SCAN+rVV10 single point with band energies, 7 runs (18 atoms, 40 k-points): from 16 s (bands at 2 k-points) to 1.9 min (bands at 320 k-points) on 16 vCPUs (AMD EPYC), summing to 8.2 min.", "BoltzTraP2, band interpolation and Boltzmann transport (18 atoms, 6 bands, 514 irreducible k-points): 8 s on 4 vCPUs (AMD EPYC).", "Together these used 2.2 vCPU-hours."]}}